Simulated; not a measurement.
{"material": "rutile TiO₂ with 3 Ta for Ti and 1 Li for Ti in 16 formula units, in the lowest arrangement found, stress-free", "wanted": "its energy against competing phases", "series": ["rutile TiO₂ with 3 M for Ti and 1 Li for Ti in 16 formula units, in the lowest arrangement found, stress-free: M changes"], "method": "Plane-wave PAW DFT in VASP 6.6.1 (a patched build, r10), at 0 K and without spin, in a neutral periodic cell, Ti₁₂Ta₃LiO₃₂. It has a cutoff of 600 eV, mostly the GW potentials, a correction for Pulay stress, and 8 k-points, moved a quarter of a step off Γ. The learned potential PET-MAD relaxed all 90 distinct arrangements of the added and missing atoms. It then searched for distortions from 222 shaken starts, and PBEsol relaxed its lowest 6 minima and went on from the lowest. The arrangements had two searches, of which the second and longer favoured symmetric ones, and replaced the first only if PBEsol put it 3 meV per formula unit lower. As the cell repeats, its added Ta and Li atoms form endless rows of sites under 4.7 Å apart. Each functional relaxed the atoms and the lattice itself, and went on downhill wherever a vibration at Γ was unstable, alone or with a strain, whose stiffness was taken from the learned potential. So only distortions with this cell's period were tried. Each other phase has its own search and relaxations, in a cell and on a k-mesh of its own. The α-PbO₂-type cell had no test of its vibrations in DFT. HSE06's energies are for the r²SCAN+rVV10 structures, as PBEsol's on a fine k-mesh plus the hybrid's change from it on a coarse one.", "definitions": "A formula unit is that of the undoped host, TiO₂, with its share of any added or missing atoms. Energies have no zero-point or thermal part, and no surfaces. A cell's framework is the bonds of the cations on Ti's sites, up to 1.3 times each one's mean length. The cell counts as its phase while it keeps most of the ideal framework's bonds, gains few others, and keeps roughly its shape, so it may be tilted, distorted, or rebuilt around a dopant. Coordinations are Hoppe's effective ones.", "known_errors": ["Against measurements, where the first method is judged by marks that were set beforehand.", "The enthalpy from undoped rutile to anatase, brookite and α-PbO₂-type TiO₂, in r²SCAN+rVV10, PBEsol, the LDA and HSE06: 3 changes are off by 169%, 287%, 240% and 305% of their mean size (mark 50%); the sign is right in 0, 0, 0 and 0 of 3 (mark 100%). That misses.", "Every method here puts undoped anatase, brookite and α-PbO₂-type TiO₂ below rutile, though all three are measured to lie above it.", "In four cases, finer k-meshes moved these energies by up to 1.5 meV per formula unit (6% of that difference), and HSE06's by up to 4 meV (1% of that one).", "A doped cell is one arrangement, and not an average over them. So the arrangement, and the cell's shape, can decide the sign of a change, and of a trend with the share.", "The learned potential slightly favours polar forms. Of the first 135 cells that were searched again from another seed, two ended lower, by 1 and 4 meV per formula unit. "], "the anatase phase's energy over the rutile one's, in meV per formula unit": {"r²SCAN+rVV10": 22.8, "PBEsol": -34.1, "LDA": -4.3, "HSE06": -64.8, "methods_agree_on_the_sign": "no"}, "the α-PbO₂-type phase's energy over the rutile one's, in meV per formula unit": {"r²SCAN+rVV10": -18.0, "PBEsol": -13.7, "LDA": -20.7, "HSE06": -2.5, "methods_agree_on_the_sign": "yes"}, "changes": {"from": "rutile TiO₂, stress-free", "the anatase phase's energy over the rutile one's, in meV per formula unit": {"r²SCAN+rVV10": 27.1, "PBEsol": 28.7, "LDA": 30.3, "HSE06": 26.5, "methods_agree_on_the_sign": "yes"}, "the α-PbO₂-type phase's energy over the rutile one's, in meV per formula unit": {"r²SCAN+rVV10": 8.6, "PBEsol": 8.7, "LDA": 7.8, "HSE06": 3.7, "methods_agree_on_the_sign": "yes"}}, "each_phase_in_r²SCAN+rVV10": {"rutile": {"space_group": "Cm", "a_b_c_A": [4.624, 4.624, 2.97], "volume_per_formula_unit_A3": 31.76, "mean_bond_A_and_coordination": {"Ta": [1.971, 5.9], "Ti": [1.954, 5.9], "Li": [2.063, 6.0]}, "framework's_bonds": {"ideal": 96, "lost": 0, "new": 0}, "largest_shift_from_an_ideal_site_A": 0.12, "HSE06_gap_eV": 3.43}, "anatase": {"space_group": "Pmm2", "a_b_c_A": [3.796, 3.823, 9.577], "volume_per_formula_unit_A3": 34.74, "mean_bond_A_and_coordination": {"Ti": [1.947, 5.9], "Ta": [1.961, 5.8], "Li": [2.037, 5.6]}, "framework's_bonds": {"ideal": 96, "lost": 0, "new": 0}, "largest_shift_from_an_ideal_site_A": 0.25, "HSE06_gap_eV": 3.67}, "α-PbO₂-type": {"space_group": "C2", "a_b_c_A": [4.571, 5.541, 4.93], "volume_per_formula_unit_A3": 31.22, "mean_bond_A_and_coordination": {"Ti": [1.938, 5.4], "Ta": [1.968, 5.7], "Li": [2.065, 5.6]}, "framework's_bonds": {"ideal": 96, "lost": 0, "new": 0}, "largest_shift_from_an_ideal_site_A": 0.12, "HSE06_gap_eV": 4.33}}, "run_times": ["a search with the learned potential PET-MAD, 3 runs (48 atoms): 268 to 411 s each on 16 vCPUs (AMD EPYC).", "a search with the learned potential PET-MAD, 3 runs (48 atoms): 287 to 338 s each on 32 vCPUs (Intel Xeon).", "PBEsol relaxation in VASP, 21 runs (48 atoms): 141 to 1,217 s each on 32 vCPUs (AMD EPYC, Intel Xeon).", "PBEsol forces on displaced atoms in VASP, 18 runs (48 atoms): 1,104 to 2,861 s each on 32 vCPUs (AMD EPYC, Intel Xeon).", "r²SCAN+rVV10 relaxation in VASP, 4 runs (48 atoms): 511 to 1,502 s each on 32 vCPUs (AMD EPYC, Intel Xeon).", "PBEsol permittivity and Born charges by perturbation theory in VASP, 3 runs (48 atoms): 1,293 to 3,534 s each on 32 vCPUs (AMD EPYC, Intel Xeon).", "r²SCAN+rVV10 forces on displaced atoms in VASP, 14 runs (48 atoms): 828 to 2,373 s each on 32 vCPUs (AMD EPYC, Intel Xeon).", "r²SCAN+rVV10 relaxation under constant forces in VASP, 6 runs (48 atoms): 979 to 3,982 s each on 32 vCPUs (AMD EPYC, Intel Xeon).", "r²SCAN+rVV10 levels on a fine mesh in VASP (48 atoms): 1,559 s on 32 vCPUs (AMD EPYC).", "PBEsol relaxation under constant forces in VASP, 4 runs (48 atoms): 356 to 1,279 s each on 32 vCPUs (AMD EPYC, Intel Xeon).", "PBEsol levels on a fine mesh in VASP, 4 runs (48 atoms): 625 to 1,142 s each on 32 vCPUs (AMD EPYC, Intel Xeon).", "LDA relaxation in VASP, 4 runs (48 atoms): 128 to 1,221 s each on 32 vCPUs (AMD EPYC, Intel Xeon).", "LDA forces on displaced atoms in VASP, 6 runs (48 atoms): 227 to 2,017 s each on 32 vCPUs (AMD EPYC).", "LDA permittivity and Born charges by perturbation theory in VASP (48 atoms): 2,052 s on 32 vCPUs (AMD EPYC).", "LDA relaxation under constant forces in VASP, 2 runs (48 atoms): 670 to 1,161 s each on 32 vCPUs (AMD EPYC, Intel Xeon).", "LDA levels on a fine mesh in VASP (48 atoms): 965 s on 32 vCPUs (Intel Xeon).", "HSE06 single point in VASP, 3 runs (48 atoms): 4,333 to 6,090 s each on 32 vCPUs (AMD EPYC, Intel Xeon).", "dielectric-dependent hybrid single point in VASP (48 atoms): 3,289 s on 32 vCPUs (AMD EPYC)."]}